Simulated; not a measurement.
{"material": "amorphous SiO₂/largely crystalline HfO₂ with an oxide layer of 75% Sn and 25% Lu", "family": "dipole layers between amorphous silica and largely crystalline hafnia", "design": {"dopant": "Lu", "codopant": "Sn", "share": 75}, "added_cations_1e14_per_cm2": {"Lu": 1.81, "Sn": 5.44}, "method": "Learned potentials made this structure. NEP89 quenched the two films, and PET-MAD relaxed them, and then, with every mass set to 25 u, melted the middle of the stack at 5000 K, held it at 3200 K for 4.5 ps, cooled it to 1400 K in 9 ps and then to 100 K, and relaxed it. r²SCAN at 500 eV (PAW, Γ point, dipole correction) then relaxed it for up to 12 steps, towards 0.12 eV/Å. Atoms tagged 0 stayed where the potentials put them, and those tagged 2 moved as one body. The undoped stacks' and crystalline oxides' values were calculated beforehand in the DFT code, with the same PAW files. A threshold shift is the vacuum step of a blank, which is the same stack with a layer of HfO₂, less this stack's.", "check_against_measurements": "This method missed its check: for six elements, differences between mean shifts were 0.32 V off, where 0.25 was allowed and predicting no change gives 0.44. That supports a large change's direction, and not its size. The other quantities are unchecked. No measured shift was compared for Lu. No measured shift was compared for Sn.", "limits": "There is no silicon channel, gate metal or fixed charge, and the layer was put at the interface by hand. The potentials have no explicit long-range electrostatics. PET-MAD's energies favour large dipoles more than r²SCAN's do, so it probably exaggerates differences between layers. The slab's free faces can set its gap. The melt's height is fixed by an assumed volume for each oxide, which the added thickness mostly repeats.", "note": "This is one small glass. Its step scatters from glass to glass by 0.6 to 1.2 V, depending on the layer, so only the mean of many is a prediction. A state's shares are as the DFT code divides it among the atoms, and another division would give other shares.", "zero_of_the_shifts": "The blank only adds HfO₂ to HfO₂, which should shift nothing, yet its vacuum step lies 0.26 ± 0.05 V from that of the stack with no layer, for an unknown cause. So the zero of these shifts is unsure by about that much, and those from the blank were mostly more negative than the measured ones. This layer's mean shift is negative from the blank and positive from the stack with no layer, so the calculation doesn't show which way it moves a threshold.", "threshold_shift_of_all_cells_V": {"mean": -0.09, "standard_error": 0.071, "cells": 122, "mean_from_the_stack_with_no_layer": 0.162}, "r2SCAN": {"vacuum_step_hafnia_less_silica_eV": -2.107, "slab_gap_eV": 3.241, "highest_filled_state_shares": {"Si": 0.03, "O": 0.93, "Hf": 0.0, "Sn": 0.0, "Lu": 0.04}, "lowest_empty_state_shares": {"Si": 0.03, "O": 0.58, "Hf": 0.08, "Sn": 0.3, "Lu": 0.01}, "threshold_shift_V": 0.84, "largest_force_left_eV_per_angstrom": 0.253, "dopants": {"Lu": {"effective_coordination_number": 3.93, "oxygen_bond_angstrom": 2.131, "share_of_its_oxygens_on_Si": 0.75, "share_of_its_oxygens_on_Hf": 0.25}, "Sn": {"effective_coordination_number": 5.45, "oxygen_bond_angstrom": 2.056, "share_of_its_oxygens_on_Si": 0.36, "share_of_its_oxygens_on_Hf": 0.64}}, "Si_O_Si_bridges": 39, "oxygens_on_one_Si": 18, "O_O_bonds": 0}, "structure_from_the_learned_potentials": {"cell_angstrom": [10.5, 10.5, 29.0], "elements": "Si O Si O O O O O O Si O O Si O O O Si O O O Si O O O Si O O O O O Si O Si Si Si Si Si Si O O O O O Si Si O O O Si O O Si O Si Si O O Si O Si O O O O Si O O O O O Si O O O O Hf O O O O Hf O O Hf O Hf Hf O O O O O Hf O Hf O Hf O Hf Hf Hf O Hf O Hf O Hf O Hf O O Hf O O Hf O Hf O O O O O O Hf Hf Hf Hf O O O O Hf O O O O O O O O O Hf O O Sn Lu Sn O O O O O O O O O Lu O O Sn O Sn Sn O Sn O O", "tags": "11010110011110111000000011111010111100011100100100101001100110111001000112222112122212121111211211121212221122211211221112111221122222221111221211111111111111111111111", "positions_angstrom": [[0.07, 0.141, 16.55], [8.758, 8.454, 13.907], [9.562, 9.841, 6.365], [9.914, 5.768, 10.46], [8.583, 8.67, 5.757], [9.398, 2.953, 14.842], [1.631, 1.632, 11.866], [3.155, 3.699, 7.92], [9.185, 4.072, 5.66], [3.473, 5.289, 11.379], [1.81, 10.178, 10.098], [10.218, 3.451, 11.636], [7.431, 8.165, 9.616], [2.905, 9.26, 7.653], [3.92, 8.583, 9.864], [5.89, 3.416, 9.772], [2.426, 8.937, 9.25], [1.441, 1.63, 7.356], [7.373, 2.01, 5.84], [2.531, 6.176, 7.37], [7.741, 3.559, 6.291], [5.068, 5.57, 7.65], [2.299, 7.861, 5.43], [6.284, 1.317, 8.111], [1.144, 0.088, 11.577], [1.301, 2.937, 9.631], [8.996, 8.108, 10.013], [4.968, 4.806, 11.792], [9.38, 5.444, 13.104], [8.574, 0.166, 7.382], [8.059, 7.762, 15.215], [7.752, 3.458, 7.947], [5.277, 8.504, 10.765], [6.996, 2.49, 9.022], [6.145, 3.768, 11.343], [8.505, 1.602, 15.071], [7.122, 0.737, 6.855], [2.515, 6.272, 5.752], [0.587, 4.054, 7.376], [0.373, 7.687, 11.894], [6.005, 2.438, 12.226], [3.438, 5.566, 9.773], [2.121, 0.061, 5.452], [1.067, 1.28, 5.787], [9.258, 4.753, 11.576], [4.037, 5.784, 5.276], [10.129, 0.573, 5.452], [1.205, 7.776, 9.453], [3.575, 5.255, 8.204], [0.416, 9.106, 6.877], [7.677, 4.443, 11.442], [7.108, 8.424, 6.456], [9.319, 0.318, 15.555], [5.492, 5.781, 6.09], [1.964, 9.177, 6.327], [6.687, 9.512, 10.379], [4.91, 8.745, 12.291], [1.657, 3.068, 8.092], [7.347, 8.009, 8.015], [1.256, 3.055, 11.233], [6.24, 7.228, 10.279], [6.373, 9.893, 6.297], [3.089, 6.624, 12.175], [2.33, 4.17, 11.719], [10.414, 7.343, 10.397], [0.985, 2.749, 5.078], [1.237, 5.369, 5.204], [7.971, 1.841, 10.104], [6.233, 7.219, 5.824], [6.572, 4.59, 5.763], [0.334, 4.105, 5.775], [2.714, 4.523, 18.002], [4.134, 1.68, 20.245], [2.403, 8.202, 22.102], [0.64, 3.268, 23.917], [4.152, 7.088, 22.388], [5.898, 5.682, 21.903], [10.253, 1.128, 17.845], [2.062, 7.073, 18.184], [7.656, 0.461, 23.854], [7.687, 7.955, 18.428], [4.148, 3.272, 23.915], [0.647, 0.459, 23.86], [4.146, 1.837, 22.39], [3.241, 9.866, 17.774], [0.652, 7.085, 22.395], [9.31, 5.236, 19.765], [7.644, 3.271, 23.913], [1.662, 7.097, 14.574], [4.069, 7.071, 16.711], [0.916, 9.664, 19.734], [0.334, 9.098, 16.936], [9.394, 4.421, 23.49], [7.591, 6.776, 20.258], [4.09, 3.044, 18.619], [2.39, 0.425, 21.905], [9.636, 0.528, 19.771], [7.646, 4.939, 16.777], [5.81, 0.42, 19.807], [2.394, 4.42, 23.49], [3.182, 0.184, 15.931], [5.896, 2.953, 22.095], [2.39, 5.861, 16.239], [4.145, 5.712, 23.856], [0.642, 1.835, 22.388], [4.158, 8.52, 23.917], [5.837, 5.507, 19.776], [0.612, 6.839, 20.316], [5.897, 4.422, 23.484], [7.652, 8.521, 23.915], [5.903, 8.205, 22.093], [5.591, 5.697, 16.138], [0.733, 1.641, 20.309], [9.395, 5.681, 21.909], [4.283, 8.216, 18.449], [5.854, 1.91, 18.421], [9.405, 9.673, 23.486], [9.406, 8.203, 22.101], [0.729, 4.402, 19.62], [5.989, 6.804, 18.186], [3.718, 9.205, 14.823], [0.657, 8.518, 23.922], [2.435, 1.915, 18.22], [2.489, 0.371, 19.696], [0.806, 3.26, 17.89], [7.647, 1.837, 22.384], [5.905, 9.67, 23.485], [6.128, 9.312, 18.636], [7.347, 2.071, 16.157], [5.9, 0.428, 21.903], [7.643, 5.713, 23.862], [7.652, 7.088, 22.389], [4.149, 0.461, 23.858], [2.393, 2.949, 22.105], [9.401, 0.428, 21.898], [2.388, 5.677, 21.907], [9.4, 6.654, 18.34], [4.087, 9.645, 20.068], [4.074, 6.909, 20.09], [9.32, 3.504, 18.42], [0.646, 5.71, 23.867], [2.404, 9.67, 23.49], [7.73, 1.208, 20.165], [9.394, 2.955, 22.096], [0.352, 8.084, 18.666], [5.829, 2.408, 14.326], [3.149, 8.278, 13.218], [10.032, 0.068, 11.615], [4.331, 1.662, 15.565], [6.53, 4.373, 14.573], [7.999, 8.561, 16.592], [9.02, 9.193, 19.243], [9.268, 6.546, 15.382], [6.649, 7.019, 15.031], [5.476, 4.349, 17.842], [7.644, 1.193, 13.765], [8.026, 0.563, 11.669], [1.87, 9.694, 12.732], [4.122, 4.359, 20.133], [8.491, 4.708, 14.942], [1.329, 0.792, 15.789], [7.356, 3.234, 17.86], [2.358, 5.646, 19.777], [3.88, 4.919, 15.407], [10.355, 7.221, 13.705], [0.811, 4.532, 16.392], [7.408, 4.255, 19.723]]}, "structure_after_r2SCAN": {"cell_angstrom": [10.5, 10.5, 29.0], "elements": "Si O Si O O O O O O Si O O Si O O O Si O O O Si O O O Si O O O O O Si O Si Si Si Si Si Si O O O O O Si Si O O O Si O O Si O Si Si O O Si O Si O O O O Si O O O O O Si O O O O Hf O O O O Hf O O Hf O Hf Hf O O O O O Hf O Hf O Hf O Hf Hf Hf O Hf O Hf O Hf O Hf O O Hf O O Hf O Hf O O O O O O Hf Hf Hf Hf O O O O Hf O O O O O O O O O Hf O O Sn Lu Sn O O O O O O O O O Lu O O Sn O Sn Sn O Sn O O", "tags": "11010110011110111000000011111010111100011100100100101001100110111001000112222112122212121111211211121212221122211211221112111221122222221111221211111111111111111111111", "positions_angstrom": [[0.472, 0.326, 16.296], [9.133, 8.672, 13.665], [9.562, 9.841, 6.365], [10.012, 5.753, 10.258], [8.583, 8.67, 5.757], [9.818, 3.095, 14.619], [1.766, 1.638, 11.889], [3.155, 3.699, 7.92], [9.185, 4.072, 5.66], [3.598, 5.372, 11.374], [2.0, 10.125, 10.166], [10.36, 3.504, 11.609], [7.518, 8.16, 9.593], [2.905, 9.26, 7.653], [4.039, 8.536, 9.793], [5.943, 3.414, 9.79], [2.526, 8.909, 9.226], [1.441, 1.63, 7.356], [7.373, 2.01, 5.84], [2.531, 6.176, 7.37], [7.741, 3.559, 6.291], [5.068, 5.57, 7.65], [2.299, 7.861, 5.43], [6.284, 1.317, 8.111], [1.267, 0.099, 11.568], [1.394, 2.921, 9.651], [9.089, 8.112, 9.949], [5.113, 4.921, 11.739], [9.637, 5.624, 12.902], [8.574, 0.166, 7.382], [8.494, 7.94, 14.971], [7.752, 3.458, 7.947], [5.386, 8.538, 10.698], [7.015, 2.48, 9.014], [6.265, 3.851, 11.324], [8.917, 1.757, 14.825], [7.122, 0.737, 6.855], [2.515, 6.272, 5.752], [0.587, 4.054, 7.376], [0.629, 7.64, 11.644], [6.078, 2.565, 12.266], [3.458, 5.6, 9.767], [2.121, 0.061, 5.452], [1.067, 1.28, 5.787], [9.408, 4.808, 11.458], [4.037, 5.784, 5.276], [10.129, 0.573, 5.452], [1.278, 7.792, 9.267], [3.575, 5.255, 8.204], [0.416, 9.106, 6.877], [7.821, 4.482, 11.378], [7.108, 8.424, 6.456], [9.77, 0.466, 15.241], [5.492, 5.781, 6.09], [1.964, 9.177, 6.327], [6.777, 9.533, 10.277], [5.054, 8.948, 12.204], [1.657, 3.068, 8.092], [7.347, 8.009, 8.015], [1.402, 3.086, 11.25], [6.361, 7.238, 10.33], [6.373, 9.893, 6.297], [3.332, 6.757, 12.147], [2.47, 4.22, 11.748], [10.52, 7.319, 10.21], [0.985, 2.749, 5.078], [1.237, 5.369, 5.204], [8.026, 1.837, 10.066], [6.233, 7.219, 5.824], [6.572, 4.59, 5.763], [0.334, 4.105, 5.775], [3.218, 4.534, 17.655], [4.665, 1.748, 19.915], [2.954, 8.259, 21.828], [1.191, 3.326, 23.643], [4.703, 7.146, 22.115], [6.448, 5.739, 21.629], [10.599, 1.25, 17.608], [2.575, 7.104, 17.902], [8.207, 0.519, 23.58], [8.213, 8.033, 18.172], [4.699, 3.33, 23.641], [1.197, 0.517, 23.586], [4.696, 1.895, 22.116], [3.699, 9.92, 17.591], [1.203, 7.143, 22.121], [9.881, 5.357, 19.49], [8.195, 3.329, 23.639], [2.069, 7.288, 14.466], [4.57, 7.215, 16.418], [1.433, 9.72, 19.472], [0.867, 9.304, 16.661], [9.945, 4.478, 23.216], [8.14, 6.861, 19.982], [4.635, 3.016, 18.14], [2.941, 0.482, 21.631], [10.153, 0.587, 19.523], [8.195, 5.117, 16.556], [6.359, 0.508, 19.551], [2.945, 4.478, 23.216], [3.532, 0.527, 15.961], [6.447, 3.01, 21.821], [2.889, 5.927, 15.981], [4.695, 5.77, 23.582], [1.193, 1.892, 22.114], [4.709, 8.578, 23.643], [6.347, 5.545, 19.499], [1.146, 6.896, 20.033], [6.448, 4.48, 23.21], [8.202, 8.578, 23.641], [6.453, 8.262, 21.82], [6.086, 5.833, 15.898], [1.269, 1.686, 20.048], [9.946, 5.738, 21.636], [4.835, 8.304, 18.214], [6.486, 2.035, 18.242], [9.956, 9.731, 23.212], [9.956, 8.26, 21.828], [1.284, 4.467, 19.313], [6.492, 6.887, 17.934], [3.994, 9.701, 14.645], [1.208, 8.575, 23.648], [2.889, 1.913, 17.953], [3.018, 0.429, 19.476], [1.306, 3.336, 17.541], [8.198, 1.894, 22.11], [6.456, 9.728, 23.211], [6.656, 9.396, 18.388], [7.809, 2.192, 15.972], [6.45, 0.486, 21.629], [8.194, 5.771, 23.588], [8.203, 7.145, 22.116], [4.699, 0.519, 23.585], [2.944, 3.006, 21.831], [9.951, 0.485, 21.625], [2.939, 5.734, 21.633], [9.953, 6.764, 18.043], [4.636, 9.7, 19.837], [4.6, 6.975, 19.823], [9.872, 3.666, 18.134], [1.197, 5.767, 23.593], [2.954, 9.728, 23.217], [8.272, 1.283, 19.953], [9.945, 3.013, 21.823], [0.896, 8.172, 18.362], [6.152, 2.607, 14.333], [3.396, 8.456, 13.22], [10.171, 0.083, 11.502], [4.752, 2.072, 15.959], [7.004, 4.497, 14.408], [8.45, 8.727, 16.353], [9.54, 9.271, 18.974], [9.745, 6.77, 15.137], [7.11, 7.16, 14.78], [6.032, 4.432, 17.545], [7.939, 1.366, 13.609], [8.168, 0.522, 11.586], [1.816, 9.606, 12.788], [4.638, 4.415, 19.744], [8.976, 4.887, 14.712], [1.705, 1.162, 15.648], [7.921, 3.38, 17.615], [2.916, 5.663, 19.484], [4.394, 5.006, 15.148], [10.784, 7.516, 13.506], [1.282, 4.643, 16.079], [7.969, 4.364, 19.468]]}, "run_times": ["melt and quench of 2 cells with the learned potential PET-MAD, 64 runs (167 atoms): 2,305 to 6,877 s each on 4 vCPUs (AMD EPYC, Intel Xeon).", "r²SCAN relaxation, 128 runs (167 atoms): 154 to 1,148 s each on 16 vCPUs (AMD EPYC, Intel Xeon).", "HSE06 single point, 4 runs (167 atoms): 559 to 958 s each on 16 vCPUs (AMD EPYC, Intel Xeon)."]}